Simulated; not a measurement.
{"formula": "Rb3TiCl4F2", "space_group": "I4/mmm", "property": "effective masses", "method": {"name": "r²SCAN+U+rVV10 without spin–orbit coupling or phonons, as the bare bands' conductivity masses, averaged over each edge's carriers at 300 K", "program": "The DFT code and BoltzTraP2 26.3.1"}, "notes": ["A carrier's mass is the harmonic mean over directions.", "The distance to the next band is the least at one k-point, among the states within 0.1 eV of the edge.", "The masses are averaged over magnetic domains.", "The moments are held in their order, which a real crystal may have lost at 300 K. Another order, even of nearly the same energy, can halve or double a heavy mass.", "Values are capped at 50 mₑ. A heavier mass is only rough, and the interpolation's noise can make it far too light.", "These masses can depend strongly on the U, and with the same U two codes differed by a quarter in one of our tests. Real carriers in such a crystal may hop as small polarons, which are left out.", "The remaining notes are on the crystal's structure and ground state.", "In our tests on five chlorides and bromides, the gap in r²SCAN with a U was up to 1.5 eV too narrow. We have tested no fluoride, whose gap may be several eV too narrow.", "r²SCAN+U+rVV10 can choose the wrong magnetic order, or give one to a crystal that really has none.", "A U can give moments to a compound with one d electron that really has none, as it does the metal SrVO₃, and VO₂, whose ions really pair."], "caution": "Some of these results are doubtful; see the notes after them.", "values": {"electron_mass_mₑ": 16, "electron_masses_by_direction_mₑ": {"in the ab plane": 19, "along c": 13}, "electron_density_of_states_mass_mₑ": 9.7, "effective_density_of_conduction_states_at_300_K_per_cm3": 7.6e+20, "distance_to_the_next_conduction_band_of_its_spin_eV": 0.0, "hole_mass_mₑ": "over 50", "hole_masses_by_direction_mₑ": {"in the ab plane": "over 50", "along c": "over 50"}, "hole_density_of_states_mass_mₑ": 18, "effective_density_of_valence_states_at_300_K_per_cm3": 1.9e+21, "distance_to_the_next_valence_band_of_its_spin_eV": 2.11}, "structure": {"cell": {"a": 7.837, "c": 8.944}, "sites": [["Rb", "2a", 0, 0, 0], ["Rb", "4d", 0, 0.5, 0.25], ["Ti", "2b", 0, 0, 0.5], ["Cl", "8h", 0.2756, 0.2756, 0], ["F", "4e", 0, 0, 0.2917]], "relaxed_in": "r²SCAN+U+rVV10 (U = 1.4 eV on Ti)", "starting_structure": "a calculated one, made by putting other elements into a structure from the Materials Project or the Crystallography Open Database and relaxing it with the learned potential PET-OMat"}, "ground_state": {"method": "r²SCAN+U+rVV10", "program": "dft", "energy_above_hull_meV_per_atom": 20, "magnetic_order": "antiferromagnetic", "kind_of_order_is_decided_in_this_method": false}, "notes_on_the_results": {"notes": ["Holes: 170 mₑ in the ab plane and 180 along c, with a harmonic mean of 170. Their density-of-states mass, with all bands and valleys, is 17.9 mₑ. At the edge's own wavevector, the next band of its spin lies 2.27 eV lower. Among the states within 0.1 eV of the edge, that vertical distance falls to about 2.11 eV.", "The magnetic cell is twice as large as the crystal's primitive cell. That folds the bands, so the next band can be the same one, brought from another wavevector.", "The remaining notes are on the crystal's structure and ground state.", "The magnetic order is undecided, since the lowest states are too close to rank with confidence. The spins lie 7.1 Å or more apart and hardly couple, so they would be paramagnetic at all but the lowest temperatures.", "The gap depends on the order: in r²SCAN+U+rVV10 and on the same k-points, another state, with a net moment of 1.0 μB per formula unit, has a gap that is 0.06 eV narrower."], "on_the_method": {"known_error": "We have no test on magnets or on bands as narrow as its electrons' and holes', whose masses depend strongly on the functional and the U, and whose real carriers often hop as small polarons."}}, "run_times": {"this_property": ["r²SCAN+U+rVV10 single point with band energies, 5 runs (20 atoms, 96 k-points, spin-polarised): from 23 s (bands at 1 k-point) to 2.3 min (bands at 320 k-points) on 16 vCPUs, summing to 5.0 min.", "BoltzTraP2, band interpolation and Boltzmann transport (20 atoms, 6 bands, 62 irreducible k-points): 2 s on 4 vCPUs (Intel Xeon).", "Together these used 81 vCPU-minutes."]}}